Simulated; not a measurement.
{"formula": "Ba4Mg3Ga2", "space_group": "C2/m", "property": "magnetic ground state among collinear orders", "method": {"name": "r²SCAN", "program": "dft", "known_error": "On metals with no moment on V to Ni or in an f shell in our tests, it told rightly whether a magnet has a net moment or is an antiferromagnet in 4 of 7, gave moments to 7 of 18 that have no magnetic order, and made weak magnets' moments several times too large. Its competing phases and elements may have used any of our builds. Put on one zero, their energies agreed within 0.13 meV per atom in nine of ten, but about one magnetic run in fifty ended in another state."}, "notes": ["The moments are spins alone, and a site's is that within a sphere whose radius is about 0.4 of its atom's shortest bond.", "A label such as Ba2 counts that element's sites, in the structure's order.", "The polarisation is averaged over about 0.1 eV."], "caution": "Some of these results are doubtful; see the notes after them.", "structure": {"cell": {"a": 17.965, "b": 4.764, "c": 8.009, "beta": 107.06}, "sites": [["Ba", "4i", 0.2304, 0, 0.1881], ["Ba", "4i", 0.4191, 0, 0.633], ["Mg", "2a", 0, 0, 0], ["Mg", "4i", 0.0861, 0, 0.7282], ["Ga", "4i", 0.4026, 0, 0.0544]], "relaxed_in": "r²SCAN", "starting_structure": "a calculated one from the Alexandria database"}, "values": {"magnetic_order": "ferromagnetic", "kind_of_order_is_decided_in_this_method": false, "net_moment_μB_per_formula_unit": 0.6, "magnetisation_T": 0.021, "site_moments_μB": {"Ba2": 0.06, "Mg1": 0.05, "Mg2": -0.03}, "spin_polarisation_at_fermi_level_percent": 6, "list_of_orders": [{"order": "parallel spins", "energy_meV_per_magnetic_atom": 0}, {"order": "no moments", "energy_meV_per_magnetic_atom": 10.9}]}, "ground_state": {"method": "r²SCAN", "program": "dft", "energy_above_hull_meV_per_atom": 69}, "notes_on_the_results": {"notes": ["By their coarse meshes of k-points, the list's energies can be several meV off.", "The magnetic order is undecided, since no order with opposed spins was tried. The values are for parallel spins. DFT often gives a metal weak moments that the real one lacks, so this one's may not be real.", "This is the lowest state found from two collinear starts. The list's distances and energies, per magnetic atom, are from rougher runs with fewer k-points, on the structure relaxed from parallel spins. With the two compared states relaxed and with the full k-points, the best other state lies 4.1 meV per magnetic atom higher. The atoms that count as magnetic here are half of the Ba and all of the Mg."]}}